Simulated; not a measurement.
{"formula": "La6CoIrIn2", "space_group": "I4/mmm", "property": "optical response and colour of a metal", "method": {"name": "r²SCAN", "program": "dft", "known_error": "In our tests on 21 metals, its reflectance near 633 nm missed the measured one by 4 percentage points in the median, but by 19 to 28 in copper, TiN and AuAl₂, and in an earlier test by 38 in VN."}, "notes": ["The spectrum is that of independent particles, without local fields or spin–orbit coupling. The free electrons' damping isn't calculated, but taken as 0.1 eV. The transitions between bands are smeared by 0.1 eV, and their lifetimes, which would smooth peaks and dips, are left out.", "A reflectance is a flat surface's at normal incidence, and the colour is that of its mirror reflection in daylight. They and ε are means over polarisations. The film is free-standing and has that mean ε, and the sunlight is AM1.5G. The sphere is far smaller than the wavelength, and a value for a range is a mean over photon energy. The dip is the lowest clear local minimum from 390 to 750 nm, and its place is only rough.", "r²SCAN misplaces the f levels of La, so the transitions from or to them are unreliable.", "The lowest plasmon is taken as the first energy at which ε₁ rises through zero with an ε₂ under 2, or under 5 if that zero is sharp. The strongest peak of energy loss can lie far higher. Over 8 eV ε₁ often grazes zero, so the plasmon can be many eV wide, and another zero could have counted. Its energy hasn't been tested against measurement.", "The remaining notes are on the crystal's structure and ground state.", "r²SCAN puts the magnetic metals Cr, Fe and Co too low in energy beside many of their compounds, so one that has been made can seem unstable, most of all where that element is among its competing phases."], "structure": {"cell": {"a": 7.552, "c": 11.318}, "sites": [["La", "4e", 0, 0, 0.2551], ["La", "8h", 0.2381, 0.2381, 0], ["Co", "2a", 0, 0, 0], ["Ir", "2b", 0, 0, 0.5], ["In", "4d", 0, 0.5, 0.25]], "relaxed_in": "r²SCAN", "starting_structure": "a calculated one from the Alexandria database"}, "values": {"unscreened_plasma_energy_of_free_electrons_eV": 3.13, "least_unscreened_plasma_energy_over_polarisations_eV": 2.73, "polarisation_of_plasmon_and_onset": "across c", "lowest_plasmon_eV": 10.82, "interband_onset_eV": null, "reflectance_percent": {"450 nm": 45, "550 nm": 55, "633 nm": 54, "650 nm": 54}, "permittivity_at_633_nm": {"ε1": -1.5, "ε2": 18}, "dip_in_reflectance": {"wavelength_nm": 420, "reflectance_percent": 41}, "interband_ε2": {"0.5 eV": 71, "0.75 eV": 46, "1 eV": 32, "1.25 eV": 24, "1.5 eV": 22, "2 eV": 18, "3 eV": 10, "5 eV": 6.9}, "plasmonic_quality_−ε1/ε2_at_633_nm": 0.09, "colour_CIELAB": {"L*": 79, "a*": -5, "b*": 8, "C*": 10}, "sunlight_absorbed_by_an_opaque_piece_percent": 42, "daylight_through_a_10_nm_film_percent": 27, "width_of_hyperbolic_range_eV": 0.0, "absorption_of_a_small_sphere_in_water_um2_per_um3": {"400 to 700 nm": 20, "700 to 1350 nm": 6.0}, "mean_interband_ε2_from_800_to_2500_nm": 36}, "ground_state": {"method": "r²SCAN", "program": "dft", "energy_above_hull_meV_per_atom": 106, "magnetic_order": "none"}, "notes_on_the_results": {"notes": ["The free electrons' plasma energy is 3.13 eV (3.3 across c and 2.7 along c). The plasmon is given for light polarised across c, where the crystal conducts best. That polarisation's ε₁ first rises through zero at 2.84 eV, but with an ε₂ of 9.2 that is too damped to count as a plasmon. The lowest zero that is sharp, or has little loss, is the plasmon at 10.82 eV.", "For light polarised across c, the ε₂ of the transitions between bands is already over 1 at 0.3 eV, the lowest energy that is looked at, so no onset is given. A clear window, in which it stays under 1 just above the plasmon, is looked for only where the plasmon lies under 5 eV.", "At 633 nm, by axis, ε is −3.6 + 17i across c and 2.6 + 20i along c. Depending on the polarisation, it reflects 55% across c and 52% along c, a contrast of 4 points by the unrounded values.", "The absorption of a small sphere of it in water has no strong, clear peak between 0.5 and 5 eV, but rises to 73 μm² per μm³ by 5 eV. The sphere's plasmon needs ε₁ near −3.5 and a small ε₂.", "From 1.43 eV to 2.03 eV, ε₁ is negative for one polarisation and positive for another, and that is the widest of several such stretches. But to count as hyperbolic it has to be larger in size than ε₂ in both, and no such range is 0.05 eV wide. Within that stretch it comes nearest at 1.88 eV, where ε is −4.4 + 17i across c and 3.5 + 18i along c."]}, "run_times": {"this_property": ["r²SCAN single point with independent-particle optics (10 atoms, 200 k-points, 100-point k-mesh for the optics, 233 bands, k·p interpolation between the k-points): 4.9 min on 4 vCPUs (Intel Xeon)."]}}